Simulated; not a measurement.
{"formula": "RuAs2", "space_group": "Pnnm", "property": "relaxed structure and ground state", "method": {"name": "r²SCAN-L", "program": "VASP 6.6.1", "in_general": "The crystal is relaxed with density functional theory in VASP, a plane-wave PAW code, using r²SCAN-L, a meta-GGA functional that takes the density's Laplacian in place of the orbitals' kinetic energy, with spin. DFT starts from a learned potential's guess (PET-MAD or PET-OMat) where that lies near the starting structure, and from the starting structure too where the guess goes far. A few collinear magnetic orders are tried wherever a moment survives, and the relaxation keeps the starting symmetry unless such an order lowers it. All this is at 0 K, for perfectly ordered crystals, without zero-point energy, spin–orbit coupling, a Hubbard U or long-range dispersion forces. VASP gives the energies, forces and stresses, and our own optimiser moves the atoms and the cell, with the stress corrected for the finite cutoff. With moments it converges badly in VASP at these settings. In our tests on 16 small magnets a tenth of its runs failed, and only four crystals had a result after four or more hours on 16 CPUs. Four elements that it doesn't take here converged in it to energies that seem too low by over 0.1 eV per atom, and a compound could do the same.", "caveats": ["In our tests this functional took one or more elements, which it isn't run on, to energies that seem too low by over 0.1 eV per atom. A compound could do the same."]}, "structure": {"cell": {"a": 5.467, "b": 6.245, "c": 3.017}, "sites": [["Ru", "2a", 0, 0, 0], ["As", "4g", 0.1705, 0.3664, 0]], "relaxed_in": "r²SCAN-L", "starting_structure": "a measured one from the Crystallography Open Database", "before_relaxation": {"space_group": "Pnnm", "cell": {"a": 5.428, "b": 6.183, "c": 2.968}, "sites": [["Ru", "2a", 0, 0, 0], ["As", "4g", 0.17, 0.3666, 0]]}}, "values": {"volume_Å3_per_atom": 17.17, "density_g_per_cm3": 8.09, "formation_energy_eV_per_atom": -0.387, "band_gap_eV": 0.49, "least_direct_gap_eV": 0.82, "magnetic_order": "none"}, "measured": ["Measured at an unlisted temperature: a = 5.428 Å, b = 6.183 Å and c = 2.968 Å (Acta Chemica Scandinavica A 31, 253, 1977; COD 9009914). The relaxed volume is 3.4% larger. In the measured cell, the relaxed fractional coordinates put every atom within 0.01 Å of its measured place."], "notes_on_the_results": {"notes": ["Relaxed RuAs₂: space group Pnnm, 6 atoms in the primitive cell, 17.17 Å³ per atom, 8.09 g/cm³", "Neighbours: Ru has 6 As (2 at 2.47 and 4 at 2.49 Å) and 2 Ru at 3.02 Å [RuAs₆ octahedron, angles 74 to 106°]. As has 3 Ru (1 at 2.47 and 2 at 2.49 Å) and 1 As at 2.50 Å.", "Formation energy: −0.387 eV per atom, from hcp Ru (space group P6_3/mmc) and grey As (space group R-3m).", "Magnetism: no moments survive from a start with parallel spins.", "Band gap (r²SCAN-L): 0.49 eV, indirect, from a point near k = (0.5, 0.5, 0.16) to a point near k = (0, 0, 0.25). The least direct gap is 0.82 eV, at a point near k = (0, 0.25, 0.25). Here k is in the reciprocal axes of the conventional cell."]}, "run_times": {"this_calculation": ["VASP, r²SCAN-L single point, 3 runs (6 atoms): from 85 s (54 k-points, spin-polarised, light settings) to 2.9 min (256 k-points) on 4 vCPUs, summing to 6.1 min.", "The learned potential PET-OMat, finite-difference Hessian to precondition DFT's relaxation (6 atoms): 8 s on 4 vCPUs (Intel Xeon).", "VASP, r²SCAN-L relaxation (6 atoms, 108 k-points, 3 steps): 77 s on 16 vCPUs (Intel Xeon).", "VASP, r²SCAN-L single point with band energies (6 atoms, 200 k-points, bands at 289 k-points): 3.5 min on 16 vCPUs (AMD EPYC).", "Together these used 1.7 vCPU-hours."]}}